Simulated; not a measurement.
{"title": "The resistivity that dilute O adds to Cu2Al3", "method": "Plane-wave PAW DFT in our DFT code, at 570 eV with a Fermi–Dirac smearing of 0.1 eV. In a small cell of 90 sites, r²SCAN relaxed each defect from one or more shaken starts with no symmetry, and the lowest end was searched for lower electronic and magnetic states in each functional but LAK, which is run without spin, and only where r²SCAN finds no moment. A moment that gains under 0.01 eV is dropped. That form, and up to two within 0.2 eV of it, were then relaxed with their symmetry held in a large cell of 180 sites at the crystal's own lattice, which chose between them. The resistivity is that of a lone defect in the infinite metal, to all orders in the large cell's self-consistent potential (on 3×3×3 k-points), and is averaged over its equivalent sites and orientations. One at.% is one defect for each 100 of the crystal's atoms. Between the sites, a separate search in that small cell began from the host's own relaxed interstitials, with the guest in the place of a neighbouring host atom. Up to five of its lowest new ends were further starts, and were ranked in the large cell too. One is taken if it's lower by about 0.02 eV or more. At the Al site 1a and the Al site 2d, a separate search in that small cell began with the guest in holes beside the empty site, or in the place of an unlike neighbour that had moved onto it. A few of its lowest new ends were further starts, and were ranked in the large cell too. One is taken if it's lower by about 0.02 eV or more. At the Al site 1a and the Al site 2d, a lower form of another sort, with the guest well off that site or a host atom off its own, is given separately, as a pair. Its gain is from the final runs, while the energies of the next lowest ends are the relaxations', so the two can differ. PBEsol, RPBE and LAK take the same structure, scaled to their own volume of the crystal. It's the cold, dilute limit, with no phonons, clusters or Kondo effect, and with no spin–orbit coupling unless that is named.", "our tests": "In our r²SCAN tests on about ten symmetric defects in six good metals, a denser mesh or a smearing of 0.04 eV changed the resistivity by at most 2%, and a cell of half the size by at most 4% (or 5% for one very weak scatterer). On 28 impurities' places, about twice as many fresh starts of the same kinds found nothing lower by more than about 0.01 eV, but other kinds of start often did. The functionals' spread is no bound on the error. Every guest between the sites also had a separate search, which began with it in a host atom's place. That found a lower form for about one in twelve, all in compounds, and their records give that form or tell of it. About half of all the guests between the sites also had a wider search in VASP, which led to a form lower than ours for about 4% of them, so some of the rest probably have one too. Where H, B, C, N, O, F, P, S, Cl or Ar stands for a host atom, it was also searched from farther off that site. That found a lower form or pair at about one site in five, as their records say. Other guests had that search only in a few roomy hosts. About 600 of the searched sites also had a wider search in VASP, which led to a still lower form or pair at about 4% of them, so some of the rest probably have one too.", "lab check": "This method passed its lab check on elemental metals. The main method differed from the measured residual resistivities of 67 solutes and vacancies, in 12 elemental metals, by 30% on average, where our limit for passing is 35%. The 6 vacancies were off by a factor of 1.6 on average (5 too high), and the 12 solutes in cobalt by a factor of 1.6 on average (11 too low). The worst was a magnetic solute, too low by a factor of 4.9 in r²SCAN, but within a quarter in three other functionals. The main method differed from 6 less certain values, among them Ru's only two, by a factor of 2.3 on average. We found no measurement for Rh, Ir or a compound.", "host": {"formula": "Cu2Al3", "structure": "D513", "space group": "P-3m1 (164)", "a, b and c in r²SCAN, Å": [4.102, 4.102, 4.992]}, "defects": [{"defect": "O as an extra atom that has pushed Cu off its site", "the added resistivity in the dilute limit, in µΩ·cm per at.%, as a mean over directions": {"r²SCAN": 27.2, "PBEsol": 24.4, "RPBE": 21.5, "LAK": 27.1}, "the methods' range, as % of their mean": 23, "that resistivity along each axis, in r²SCAN": {"a": 25.0, "c": 31.5}, "that resistivity from the small cell, in r²SCAN": {"relaxed": 26.6}, "the relaxed defect, in r²SCAN": {"nearest atoms' distances from it, Å (and those of their sites in the perfect crystal)": ["1 Al at 1.89 (1.92)", "1 Al at 1.92 (2.10)", "1 Al at 1.95 (2.00)", "1 Al at 1.97 (2.10)"], "largest move of a host atom, Å": 2.96, "its distance from the nearest site, which is Cu's, Å": 1.49, "host atoms that moved over 1 Å": ["Cu by 2.96 Å, to 2.45 Å from the nearest site, which is Al's"], "swelling of the crystal at a fixed number of sites, Å³, from the stress": 1.5, "Bader charge, e": -1.9, "host atoms' median Bader charges, e": {"Cu": -2.28}}, "search": {"starts": 9, "of which ended in this form": 1, "next lowest ends, in r²SCAN": [{"eV higher, in the large cell": 0.02, "nearest atoms": {"Al": 3}, "shortest distance, Å": 1.8}, {"eV higher, in the large cell": 1.01, "nearest atoms": {"Al": 3, "Cu": 1}, "shortest distance, Å": 1.82}]}, "doubts": ["Some of these results are doubtful; see the notes after them."], "notes_on_the_results": {"doubts": ["A host atom has moved 2.96 Å from its site, so the method is less reliable for it.", "Another form lies within 0.04 eV, and may be the real one."]}}, {"defect": "O beside a vacancy on the Al site 1a", "the added resistivity in the dilute limit, in µΩ·cm per at.%, as a mean over directions": {"r²SCAN": 31.0, "PBEsol": 27.8, "RPBE": 25.3, "LAK": 31.2}, "the methods' range, as % of their mean": 20, "that resistivity along each axis, in r²SCAN": {"a": 27.6, "c": 37.7}, "that resistivity from the small cell, in r²SCAN": {"relaxed": 31.3, "with the host's atoms left on their sites": 31.2}, "the relaxed defect, in r²SCAN": {"nearest atoms' distances from it, Å (and those of their sites in the perfect crystal)": ["1 Al at 1.81 (1.63)", "2 Al at 1.88 (2.07)", "1 Cu at 2.03 (1.64)"], "largest move of a host atom, Å": 0.4, "distance from the site's middle, Å": 2.4, "swelling of the crystal at a fixed number of sites, Å³, from the stress": 2.8, "Bader charge, e": -1.79, "host atoms' median Bader charges, e": {"Cu": -2.27}}, "search": {"starts": 6, "of which ended in this form": 2, "next lowest ends, in r²SCAN": [{"eV higher, in the small cell": 1.38, "nearest atoms": {"Al": 1, "Cu": 3}, "shortest distance, Å": 1.75}, {"eV higher, in the small cell": 1.43, "nearest atoms": {"Al": 2, "Cu": 2}, "shortest distance, Å": 1.87}]}, "doubts": ["Some of these results are doubtful; see the notes after them."], "notes_on_the_results": {"doubts": ["In r²SCAN it's only metastable, since the same atoms are 1.00 eV lower as a pair: O at a vacancy of Cu, near Cu on the Al site 1a."]}}, {"defect": "O beside a vacancy on the Al site 2d", "the added resistivity in the dilute limit, in µΩ·cm per at.%, as a mean over directions": {"r²SCAN": 32.3, "PBEsol": 28.6, "RPBE": 25.7, "LAK": 32.7}, "the methods' range, as % of their mean": 23, "that resistivity along each axis, in r²SCAN": {"a": 30.0, "c": 36.8}, "that resistivity from the small cell, in r²SCAN": {"relaxed": 33.0, "with the host's atoms left on their sites": 34.1}, "the relaxed defect, in r²SCAN": {"nearest atoms' distances from it, Å (and those of their sites in the perfect crystal)": ["2 Al at 1.85 (2.06)", "1 Al at 1.89 (1.97)", "1 Cu at 2.06 (1.68)"], "largest move of a host atom, Å": 0.39, "distance from the site's middle, Å": 2.08, "swelling of the crystal at a fixed number of sites, Å³, from the stress": 1.8, "Bader charge, e": -1.76, "host atoms' median Bader charges, e": {"Cu": -2.28}}, "search": {"starts": 6, "of which ended in this form": 4, "next lowest ends, in r²SCAN": [{"eV higher, in the small cell": 0.29, "nearest atoms": {"Al": 3, "Cu": 1}, "shortest distance, Å": 1.83}, {"eV higher, in the small cell": 1.83, "nearest atoms": {"Al": 2, "Cu": 3}, "shortest distance, Å": 1.88}]}, "doubts": ["Some of these results are doubtful; see the notes after them."], "notes_on_the_results": {"doubts": ["In r²SCAN it's only metastable, since the same atoms are 1.29 eV lower as a pair: O at a vacancy of Cu, near Cu on the Al site 2d."]}}, {"defect": "O bound to a vacancy on the Cu site", "the added resistivity in the dilute limit, in µΩ·cm per at.%, as a mean over directions": {"r²SCAN": 25.5, "PBEsol": 22.7, "RPBE": 20.3, "LAK": 25.6}, "the methods' range, as % of their mean": 23, "that resistivity along each axis, in r²SCAN": {"a": 23.4, "c": 29.7}, "that resistivity from the small cell, in r²SCAN": {"relaxed": 25.5, "with the host's atoms left on their sites": 24.7}, "the relaxed defect, in r²SCAN": {"nearest atoms' distances from it, Å (and those of their sites in the perfect crystal)": ["1 Al at 1.80 (1.86)", "1 Al at 1.81 (1.62)", "1 Al at 1.84 (2.26)"], "largest move of a host atom, Å": 0.43, "distance from the site's middle, Å": 1.47, "swelling of the crystal at a fixed number of sites, Å³, from the stress": 0.2, "Bader charge, e": -1.84, "host atoms' median Bader charges, e": {"Cu": -2.29}}, "search": {"starts": 7, "of which ended in this form": 4, "next lowest ends, in r²SCAN": [{"eV higher, in the large cell": 0.0, "nearest atoms": {"Al": 4}, "shortest distance, Å": 1.89}, {"eV higher, in the small cell": 1.5, "nearest atoms": {"Al": 3, "Cu": 1}, "shortest distance, Å": 1.79}]}, "doubts": ["Some of these results are doubtful; see the notes after them."], "notes_on_the_results": {"doubts": ["Another form lies within 0.04 eV, and may be the real one."]}}], "lower pairs": [{"defect": "O at a vacancy of Cu, near Cu on the Al site 1a", "the added resistivity in the dilute limit, in µΩ·cm per at.%, as a mean over directions": {"r²SCAN": 32.4, "PBEsol": 29.0, "RPBE": 25.3, "LAK": 32.5}, "the methods' range, as % of their mean": 24, "its energy less that of O beside a vacancy on the Al site 1a, which has the same atoms, eV": {"r²SCAN": -1.0, "PBEsol": -1.0, "RPBE": -0.89}, "that resistivity along each axis, in r²SCAN": {"a": 28.7, "c": 40.0}, "that resistivity from the small cell, in r²SCAN": {"relaxed": 32.6}, "the relaxed defect, in r²SCAN": {"nearest atoms' distances from it, Å (and those of their sites in the perfect crystal)": ["1 Al at 1.77 (1.50)", "2 Al at 1.83 (2.12)"], "largest move of a host atom, Å": 2.67, "distance from the site's middle, Å": 2.54, "its distance from the nearest site, which is Cu's, Å": 1.3, "host atoms that moved over 1 Å": ["Cu by 2.67 Å, to 0.33 Å from the nearest site, which is Al's"], "swelling of the crystal at a fixed number of sites, Å³, from the stress": -1.9, "Bader charge, e": -1.84, "host atoms' median Bader charges, e": {"Cu": -2.27}}, "search": {"starts": 8, "of which ended in this form": 1, "next lowest ends, in r²SCAN": [{"eV higher, in the large cell": 0.08, "nearest atoms": {"Al": 4}, "shortest distance, Å": 1.89}, {"eV higher, in the large cell": 1.0, "nearest atoms": {"Al": 3, "Cu": 1}, "shortest distance, Å": 1.81}]}, "doubts": ["Some of these results are doubtful; see the notes after them."], "notes_on_the_results": {"doubts": ["In r²SCAN the pair is hardly bound, if at all, as its energy is +0.10 eV against two separate defects, O bound to a vacancy on the Cu site and Cu on the Al site 1a."]}}, {"defect": "O at a vacancy of Cu, near Cu on the Al site 2d", "the added resistivity in the dilute limit, in µΩ·cm per at.%, as a mean over directions": {"r²SCAN": 32.5, "PBEsol": 28.8, "RPBE": 25.5, "LAK": 32.8}, "the methods' range, as % of their mean": 24, "its energy less that of O beside a vacancy on the Al site 2d, which has the same atoms, eV": {"r²SCAN": -1.29, "PBEsol": -1.3, "RPBE": -1.25}, "that resistivity along each axis, in r²SCAN": {"a": 30.1, "c": 37.2}, "that resistivity from the small cell, in r²SCAN": {"relaxed": 33.1}, "the relaxed defect, in r²SCAN": {"nearest atoms' distances from it, Å (and those of their sites in the perfect crystal)": ["1 Al at 1.78 (1.76)", "1 Al at 1.79 (1.62)", "1 Al at 1.83 (2.37)"], "largest move of a host atom, Å": 2.94, "distance from the site's middle, Å": 2.52, "its distance from the nearest site, which is Cu's, Å": 1.48, "host atoms that moved over 1 Å": ["Cu by 2.94 Å, to 0.41 Å from the nearest site, which is Al's"], "swelling of the crystal at a fixed number of sites, Å³, from the stress": -3.5}, "search": {"starts": 7, "of which ended in this form": 1, "next lowest ends, in r²SCAN": [{"eV higher, in the large cell": 1.28, "nearest atoms": {"Al": 3, "Cu": 1}, "shortest distance, Å": 1.85}]}}], "where it sits": {"about": "Each place's energy over the lowest one's, in eV, with any host atom that it replaces returned to the crystal. Vibrations are left out, and this doesn't say how much dissolves. Those of the lower pairs that have a displaced host atom are left out of all this, and can be the lowest near a bound. The energies depend on the host's chemical potentials, and are given at the two outer bounds, where one of its own point defects costs nothing. A compound that forms a second phase first can stop an eV or more short of either. A functional is left out if those defects lack it, or if in it they would form by themselves. A place that is lowest at both bounds is lowest at any composition, and otherwise these don't settle it.", "at the bound that is rich in Cu": {"as an extra atom that has pushed Cu off its site": {"r²SCAN": 0.0, "PBEsol": 0.0, "RPBE": 0.0}, "beside a vacancy on the Al site 1a": {"r²SCAN": 1.26, "PBEsol": 1.36, "RPBE": 1.07}, "beside a vacancy on the Al site 2d": {"r²SCAN": 1.19, "PBEsol": 1.25, "RPBE": 1.03}, "bound to a vacancy on the Cu site": {"r²SCAN": 0.16, "PBEsol": 0.2, "RPBE": 0.04}}, "at the bound that is rich in Al": {"as an extra atom that has pushed Cu off its site": {"r²SCAN": 0.31, "PBEsol": 0.2, "RPBE": 0.28}, "beside a vacancy on the Al site 1a": {"r²SCAN": 1.89, "PBEsol": 1.83, "RPBE": 1.57}, "beside a vacancy on the Al site 2d": {"r²SCAN": 1.82, "PBEsol": 1.71, "RPBE": 1.53}, "bound to a vacancy on the Cu site": {"r²SCAN": 0.0, "PBEsol": 0.0, "RPBE": 0.0}}, "halfway between those": {"as an extra atom that has pushed Cu off its site": {"r²SCAN": 0.08, "PBEsol": 0.0, "RPBE": 0.12}, "beside a vacancy on the Al site 1a": {"r²SCAN": 1.5, "PBEsol": 1.49, "RPBE": 1.3}, "beside a vacancy on the Al site 2d": {"r²SCAN": 1.42, "PBEsol": 1.38, "RPBE": 1.26}, "bound to a vacancy on the Cu site": {"r²SCAN": 0.0, "PBEsol": 0.0, "RPBE": 0.0}}}, "series": ["The resistivity of O between the sites in conductors for wiring", "The resistivity of foreign atoms between the sites of Cu2Al3", "The resistivity of O in place of an atom in conductors for wiring", "The resistivity of foreign atoms on the Al site 1a of Cu2Al3", "The resistivity of foreign atoms on the Al site 2d of Cu2Al3", "The resistivity of foreign atoms on the Cu site of Cu2Al3", "The resistivity of O paired with a vacancy or a displaced atom in conductors for wiring"], "structures, in r²SCAN": {"crystal": {"primitive vectors, Å": [[4.1021, 0.0, 0.0], [-2.051, 3.5525, 0.0], [0.0, 0.0, 4.9923]], "atoms, Å": ["Al 0 0 0", "Al 0 2.3683 1.7487", "Al 2.051 1.1842 3.2436", "Cu 0 2.3683 4.1957", "Cu 2.051 1.1842 0.7966"], "supercell, in primitive vectors": [[0, 0, 3], [2, 4, 1], [-2, 2, -1]]}, "O as an extra atom that has pushed Cu off its site": {"place in the crystal, Å": [-2.102, 2.354, 1.718], "nearest atoms, from there": ["O 0 0 0", "Al 0.007 -1.139 1.514", "Al 0.028 1.025 -1.618", "Al -1.946 0.038 0.03", "Al 1.967 0.024 0.015", "Cu -2.025 0.022 2.517", "Cu -2.049 0.031 -2.52", "Cu -2.01 2.385 -0.956", "Cu 2.121 -0.008 2.501", "Cu 2.113 -2.371 0.825", "Cu 2.129 0.045 -2.513", "Cu 2.087 2.362 -0.96", "Al -1.897 -2.298 -1.665", "Al -2.018 2.383 1.522", "Al 1.995 -2.299 -1.727", "Al -0.005 -3.501 0.004", "Al 0.063 1.19 3.294", "Al 2.113 2.348 1.524", "Al 0.036 -1.16 -3.346", "Al 0.05 3.565 0.034", "Cu 0.043 -1.161 4.095", "Cu -3.997 -1.172 -0.925", "Cu 0.043 3.501 -2.479", "Cu 0.06 -3.55 2.471", "Cu 0.052 3.549 2.476", "Cu 4.105 -1.174 -0.913", "Cu 0.042 -3.572 -2.522"]}, "O beside a vacancy on the Al site 1a": {"place in the crystal, Å": [0.0, 0.0, 0.0], "nearest atoms, from there": ["O -1.111 -0.642 -2.025", "Cu 2.021 1.167 0.738", "Cu 0.028 2.371 -0.757", "Cu 2.067 -1.162 -0.757", "Cu -0.015 -2.38 0.76", "Cu -2.069 1.177 0.76", "Cu -2.208 -1.275 -0.442", "Al 0.004 -2.122 -1.727", "Al -1.836 1.064 -1.727", "Al -0.012 2.33 1.715", "Al 2.012 -1.175 1.715", "Al 2.037 1.176 -1.74", "Al -1.99 -1.149 1.843", "Al 2.034 1.175 3.2", "Al 0.022 -2.383 3.219", "Al -2.053 1.21 3.219", "Al 0.012 2.382 -3.245", "Al 2.068 -1.181 -3.245", "Al -2.034 3.531 -0.007", "Al 2.041 -3.527 -0.007", "Al 4.095 0.009 0.003", "Al 2.055 3.542 0.003", "Al -2.06 -3.591 0.013", "Al -4.14 0.011 0.013", "Al -2.124 -1.226 -3.4", "Cu -0.002 -4.696 -0.797", "Cu -4.068 2.346 -0.797"]}, "O beside a vacancy on the Al site 2d": {"place in the crystal, Å": [0.0, 2.368, 1.749], "nearest atoms, from there": ["O 1.219 0.704 1.525", "Cu 0.012 0.007 -2.445", "Al 1.9 -1.014 1.369", "Al 0.071 2.152 1.369", "Cu -2.1 -1.212 -0.982", "Cu 2.126 -1.218 -1.057", "Cu 0.008 2.45 -1.057", "Cu -0.231 -0.133 2.725", "Al -2.039 -1.177 1.469", "Al 0.003 -2.32 -1.632", "Al -2.008 1.162 -1.632", "Al 2.033 1.174 -1.667", "Al 2.012 1.162 3.177", "Al -0.017 -2.42 3.215", "Al -2.105 1.195 3.215", "Al -2.002 3.517 0.004", "Al 2.045 -3.492 0.004", "Al -2.056 -3.541 0.013", "Al -4.094 -0.01 0.013", "Al 4.112 -0.021 -0.004", "Al 2.038 3.572 -0.004", "Al -2.019 -1.166 -3.466", "Al 2.028 -1.168 -3.506", "Al 0.003 2.34 -3.506", "Cu 2.048 -1.204 4.001", "Cu -0.019 2.375 4.001", "Cu -2.092 -1.208 4.079"]}, "O bound to a vacancy on the Cu site": {"place in the crystal, Å": [0.0, 2.368, 4.196], "nearest atoms, from there": ["O 0.443 -1.021 -0.961", "Al 0.035 -2.053 0.502", "Al -1.912 1.072 0.614", "Al -0.125 -0.013 -2.339", "Al 0.008 -0.018 2.415", "Al 1.987 1.152 0.83", "Al 0 2.376 -0.941", "Al 2.229 -1.291 -1.022", "Al -2.323 -1.218 -0.984", "Cu -2.052 -1.213 1.549", "Cu -0.009 2.384 1.58", "Cu 2.116 -1.199 1.619", "Cu -1.997 -3.49 0.025", "Cu 4.054 0.014 0.009", "Cu -2.052 3.522 0.01", "Cu 2.042 3.54 0.015", "Cu 0.009 2.342 -3.375", "Cu 2.073 -3.568 0.044", "Cu -2.08 -1.173 -3.405", "Cu -4.167 0.028 0.013", "Cu 2.122 -1.226 -3.507", "Al -2.035 -1.19 4.013", "Al 0 2.354 4.026", "Al 2.067 -1.177 4.041", "Al 2.048 1.155 -4.146", "Al -2.032 -3.551 -2.444"]}, "O at a vacancy of Cu, near Cu on the Al site 1a": {"place of the site that lost its atom, Å": [0.0, 0.0, 0.0], "nearest atoms, from there": ["Cu -0.047 0.027 0.33", "Cu 0.007 2.336 -0.771", "Cu -2.02 -1.174 -0.771", "Cu 2.076 1.242 0.768", "Cu -0.037 -2.419 0.768", "O 1.456 -0.841 -1.906", "Cu -2.12 1.224 0.791", "Al 1.861 0.932 -1.69", "Al 0.123 -2.077 -1.69", "Al 1.983 -1.145 1.55", "Al -2.01 1.16 -1.721", "Al -0.006 2.348 1.727", "Al -2.037 -1.169 1.727", "Al 2.056 1.187 3.203", "Al 0 -2.374 3.203", "Al 0.029 2.352 -3.238", "Al -2.023 -1.201 -3.238", "Al -2.054 1.186 3.23", "Al 4.041 -0.069 0.021", "Al 2.08 -3.466 0.021", "Al -2.043 3.556 -0.002", "Al -4.101 -0.009 -0.002", "Al 2.049 3.57 0", "Al -2.067 -3.56 0", "Al 2.135 -1.233 -3.493", "Cu 4.026 2.262 -0.808", "Cu 0.054 -4.618 -0.808", "Cu 2.044 1.202 -4.264", "Cu -0.019 -2.371 -4.264", "Al 4.187 -2.417 -1.728"]}, "O at a vacancy of Cu, near Cu on the Al site 2d": {"place of the site that lost its atom, Å": [0.0, 2.368, 1.749], "nearest atoms, from there": ["Cu 0.393 0.107 0.04", "Al -1.513 -1.277 1.143", "Cu 0.02 0.024 -2.507", "O -2.503 -0.237 0.087", "Al -2.001 0.798 -1.333", "Cu 0.035 -0.002 2.536", "Cu -0.057 2.354 -1.019", "Al -0.19 -2.169 -1.383", "Cu 2.127 -1.254 -1.019", "Al -0.002 2.257 1.441", "Al 2.022 -1.177 1.469", "Al 2.049 1.163 -1.696", "Al -2.07 1.176 3.21", "Al 2.072 1.185 3.239", "Al 2.021 3.535 -0.01", "Al 0.015 -2.388 3.306", "Al -2.032 -1.162 -3.348", "Al -2.052 3.54 -0.004", "Al 4.104 -0.011 -0.004", "Al 2.074 -3.568 0.009", "Al -2.053 -3.644 -0.018", "Al 2.038 -1.158 -3.5", "Al 0.016 2.356 -3.509", "Al -4.264 0.066 0.11", "Cu -2.059 -1.175 3.914", "Cu 0.001 2.359 4.016", "Cu 2.056 -1.181 4.035", "Cu -4.081 2.341 -0.996", "Cu -4.133 0.029 -2.536", "Cu -4.225 0.066 2.593", "Al -4.12 2.392 1.51", "Al -4.035 -2.339 -1.804"]}}, "run_times": ["r²SCAN relaxation of the perfect crystal in our DFT code (5 atoms): 18 s on 8 vCPUs (AMD EPYC).", "r²SCAN relaxations from several starts, without symmetry, in our DFT code, 9 runs (90 to 91 atoms): 376 to 9,140 s each on 16 vCPUs (AMD EPYC, AMD EPYC 9755, Intel Xeon, Intel Xeon 6975P-C).", "r²SCAN relaxation in our DFT code, 10 runs (180 to 181 atoms): 256 to 1,293 s each on 16 vCPUs (AMD EPYC, Intel Xeon, Intel Xeon 6975P-C, Intel Xeon Platinum 8488C).", "r²SCAN search for lower electronic states in our DFT code, 6 runs (90 to 91 atoms): 397 to 1,342 s each on 16 vCPUs (AMD EPYC, Intel Xeon, Intel Xeon 6975P-C, Intel Xeon Platinum 8488C).", "PBEsol stresses of the perfect crystal, for its volume, in our DFT code (5 atoms): 31 s on 8 vCPUs (AMD EPYC).", "PBEsol search for lower electronic states in our DFT code, 6 runs (90 to 91 atoms): 173 to 290 s each on 16 vCPUs (AMD EPYC, AMD EPYC 9R45).", "RPBE stresses of the perfect crystal, for its volume, in our DFT code (5 atoms): 31 s on 8 vCPUs (AMD EPYC).", "RPBE search for lower electronic states in our DFT code, 6 runs (90 to 91 atoms): 178 to 532 s each on 16 vCPUs (AMD EPYC, AMD EPYC 9755, Intel Xeon, Intel Xeon Platinum 8488C).", "r²SCAN residual resistivity in our DFT code, 15 runs (90 to 181 atoms): 132 to 1,548 s each on 16 vCPUs (AMD EPYC, AMD EPYC 9R45, Intel Xeon, Intel Xeon 6975P-C).", "PBEsol residual resistivity in our DFT code, 6 runs (180 to 181 atoms): 251 to 659 s each on 16 vCPUs (AMD EPYC, AMD EPYC 9755, Intel Xeon).", "RPBE residual resistivity in our DFT code, 6 runs (180 to 181 atoms): 201 to 697 s each on 16 vCPUs (AMD EPYC, Intel Xeon, Intel Xeon 6975P-C).", "LAK stresses of the perfect crystal, for its volume, in our DFT code (5 atoms): 39 s on 8 vCPUs (AMD EPYC).", "LAK residual resistivity in our DFT code, 6 runs (180 to 181 atoms): 256 to 759 s each on 16 vCPUs (AMD EPYC, AMD EPYC 9R45, Intel Xeon).", "r²SCAN single point on the perfect supercell in our DFT code, 2 runs (90 to 180 atoms): 28 to 33 s each on 16 vCPUs (AMD EPYC).", "PBEsol single point on the perfect supercell in our DFT code (180 atoms): 27 s on 16 vCPUs (AMD EPYC).", "RPBE single point on the perfect supercell in our DFT code (180 atoms): 31 s on 16 vCPUs (AMD EPYC).", "r²SCAN stresses of the perfect crystal, for its volume, in our DFT code (5 atoms): 45 s on 8 vCPUs (AMD EPYC)."]}